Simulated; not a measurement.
{"formula": "CuAg9", "space_group": "Pmmm", "property": "Bader charges", "method": {"name": "r²SCAN, with Bader's analysis of the density", "program": "our DFT code", "known_error": "In our tests on over 100 crystals, our DFT code's and VASP's mean charges of an element differed by 0.01 e in the median, and by about 0.3 e at most, in perchlorates, where our DFT code's match a calculation with all the electrons."}, "notes": ["A Bader charge is not an oxidation state: in a salt it's usually smaller, and in an alloy it also counts how the atoms share the space.", "Our own script averages the atoms' charges, and gives any maximum of the density on a bond between two like atoms of a non-metal or metalloid to those atoms.", "Electrons between the atoms, as in an electride, count as an atom's unless the density has a maximum there."], "values": {"mean_charges_e": {"Cu": 0.11, "Ag": -0.01}, "mean_basin_volumes_Å3": {"Cu": 13.6, "Ag": 17.1}}, "structure": {"cell": {"a": 2.885, "b": 4.023, "c": 14.42}, "sites": [["Cu", "1a", 0, 0, 0], ["Ag", "1h", 0.5, 0.5, 0.5], ["Ag", "2q", 0, 0, 0.1928], ["Ag", "2q", 0, 0, 0.3978], ["Ag", "2t", 0.5, 0.5, 0.0935], ["Ag", "2t", 0.5, 0.5, 0.2961]], "relaxed_in": "r²SCAN", "starting_structure": "a calculated one from the Open Quantum Materials Database"}, "ground_state": {"method": "r²SCAN", "program": "our DFT code", "energy_above_hull_meV_per_atom": 40, "magnetic_order": "none"}, "notes_on_the_results": {"notes": ["The remaining notes are on the crystal's structure and ground state.", "Another structure of this formula, one from OQMD in space group P4/mmm, lies 10 meV per atom below the crystal."]}, "run_times": {"this_property": ["Our DFT code, r²SCAN single point with Bader charges (10 atoms, 588 k-points): 1.9 min on 4 vCPUs (Intel Xeon)."]}}